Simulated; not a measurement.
{"formula": "MgSnO3", "space_group": "R-3", "property": "Seebeck coefficient against doping and temperature", "of": {"carriers": "holes"}, "method": {"name": "Boltzmann equation at a constant relaxation time, on r²SCAN's bands with spin–orbit coupling", "program": "The DFT code and BoltzTraP2 26.3.1", "known_error": "In our only tests with gaps over 1 eV in r²SCAN, on three oxides and TiCoSb, whose gaps reach 2.2 eV, it fell short of all 14 measured coefficients, typically by a third."}, "notes": ["BoltzTraP2 interpolated the bands from 226 k-points that symmetry leaves distinct, and misses further points near the edges by about 3 meV.", "Each mass is that of one parabolic band with as many holes and the same conductivity or Seebeck coefficient.", "The values without an axis are for grains of all orientations side by side.", "While one sign of carrier conducts, the coefficient depends on how the relaxation time changes with energy, and not on its length. The second set of values has scattering in proportion to the density of states, which in doped crystals missed measurements by more, nearly always falling short, and sometimes had the wrong sign.", "Doping only moves the Fermi level in the static crystal's bands, which is crude at 10²¹ per cm³. Phonon drag and polarons are left out, and whether the crystal can be so doped or so heated isn't calculated.", "The remaining notes are on the crystal's structure and ground state.", "The gap in r²SCAN is typically 20 to 30% too narrow, by our tests."], "caution": "Some of these results are doubtful; see the notes after them.", "structure": {"cell": {"a": 5.265, "c": 14.102}, "sites": [["Mg", "6c", 0, 0, 0.1435], ["Sn", "6c", 0, 0, 0.3523], ["O", "18f", 0.0056, 0.3031, 0.2512]], "relaxed_in": "r²SCAN", "starting_structure": "a calculated one from the Materials Project"}, "values": {"net_doping_per_cm3": [1e+18, 1e+19, 1e+20, 1e+21], "seebeck_coefficient_microvolt_per_K": {"300 K": [758, 559, 363, 179], "600 K": [849, 650, 452, 258], "900 K": [893, 695, 497, 300]}, "seebeck_coefficient_with_scattering_by_density_of_states_microvolt_per_K": {"300 K": [685, 487, 291, 111], "600 K": [788, 589, 392, 200], "900 K": [846, 647, 449, 254]}, "seebeck_coefficient_by_axis_microvolt_per_K": {"a": {"300 K": [750, 552, 355, 172], "600 K": [841, 643, 445, 250], "900 K": [888, 690, 491, 295]}, "c": {"300 K": [777, 578, 382, 198], "600 K": [865, 666, 468, 273], "900 K": [904, 706, 508, 310]}}, "conductivity_over_relaxation_time_1e18_per_ohm_m_s": {"300 K": [0.01, 0.1, 1.0, 9.0], "600 K": [0.0066, 0.066, 0.66, 6.2], "900 K": [0.0049, 0.049, 0.48, 4.7]}, "conductivity_over_relaxation_time_by_axis_1e18_per_ohm_m_s": {"a": {"300 K": [0.011, 0.11, 1.1, 9.6], "600 K": [0.0068, 0.068, 0.67, 6.3], "900 K": [0.0048, 0.048, 0.48, 4.6]}, "c": {"300 K": [0.0085, 0.085, 0.84, 7.9], "600 K": [0.0063, 0.063, 0.63, 6.0], "900 K": [0.0049, 0.049, 0.49, 4.8]}}, "fermi_level_below_the_valence_band_top_eV": {"300 K": [-0.17, -0.11, -0.05, 0.02], "600 K": [-0.4, -0.28, -0.16, -0.04], "900 K": [-0.66, -0.48, -0.3, -0.12]}, "conductivity_mass_in_electron_masses": {"300 K": [2.7, 2.7, 2.8, 3.1], "600 K": [4.3, 4.3, 4.3, 4.5], "900 K": [5.8, 5.8, 5.8, 6.0]}, "seebeck_mass_in_electron_masses": {"300 K": [7.7, 7.7, 7.8, 8.0], "600 K": [7.8, 7.8, 7.8, 7.8], "900 K": [7.4, 7.4, 7.4, 7.3]}, "highest_power_factor_over_relaxation_time_1e10_W_per_m_K2_s": {"300 K": 29, "600 K": 41, "900 K": 42}, "doping_at_that_power_factor_per_cm3": {"300 K": 1e+21, "600 K": 1e+21, "900 K": 1e+21}, "seebeck_coefficient_at_that_power_factor_microvolt_per_K": {"300 K": 179, "600 K": 258, "900 K": 300}, "gap_of_these_bands_eV": 3.53}, "ground_state": {"method": "r²SCAN", "program": "dft", "energy_above_hull_meV_per_atom": 9, "magnetic_order": "none"}, "notes_on_the_results": {"notes": ["The bands have a gap of 3.53 eV, against a gap of 3.53 eV without spin–orbit coupling.", "Within 0.3 eV of their top, the valence bands have maxima at a point near k = (0.36, −0.17, 0.13) (6 valleys), at the zone-boundary point k = (0, 0.5, 1) (3 valleys, 0.10 eV lower), at a point near k = (0.29, −0.06, 0.1) (6 valleys, 0.10 eV lower), at the zone-boundary point k = (0, 0, 1.5) (one valley, 0.11 eV lower) and further off at other points. Here k is in the reciprocal axes of the conventional cell. Valleys with a barrier of under 15 meV between them count as one.", "The highest power factor is sought among the dopings of 10¹⁷ to 10²¹ per cm³ that give the coefficient the carriers' own sign, and leave the Fermi level within 0.5 eV of the gap. At 300, 600 and 900 K it is still rising at one of those limits."]}, "run_times": {"this_property": ["r²SCAN+SOC single point with band energies, 3 runs (10 atoms, 98 k-points): from 6 s (bands at 28 k-points) to 15 s (bands at 178 k-points) on 16 vCPUs (AMD EPYC), summing to 29 s.", "BoltzTraP2, band interpolation and Boltzmann transport (10 atoms, 10 bands, 226 irreducible k-points): 12 s on 4 vCPUs (Intel Xeon).", "BoltzTraP2, band interpolation and search for valleys (10 atoms, 10 bands, 226 irreducible k-points): 4 s on 4 vCPUs (Intel Xeon).", "Together these used 8.8 vCPU-minutes."]}}